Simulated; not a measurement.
{"formula": "Ni5Pt6Sb", "space_group": "Immm", "property": "Mössbauer parameters", "of": {"nucleus": "121Sb"}, "method": {"name": "r²SCAN", "program": "dft", "known_error": "In our tests its isomer shifts missed 16 measured ones by 0.5 mm/s on average, and its quadrupole couplings missed 83 measured ones of various elements, three of them Sb's, by 10% in the median."}, "notes": ["The parameters are for atoms at rest. Velocities are for the γ ray of 37.13 keV. The coupling is eQVzz, for the ground level's tabulated quadrupole moment Q of −543 mb (Stone, IAEA, INDC(NDS)-0833, 2021).", "The hyperfine field rests on the calculated magnetic order, leaves out its orbital and dipolar parts, and isn't given as a value. At Sb in Pd₂MnSb it was 15% too large (Phys. Rev. C 13, OSTI 7362589).", "The isomer shift is against InSb, from the density at the nucleus by a straight line that is fitted to the measured shifts of 16 sites. In our tests that line put InSb itself at +0.47 mm/s, and not at zero. How well it ranks similar crystals hasn't been tested.", "Spin–orbit coupling is left out, which can move the gradients at and beside Pt and Sb. In our tests it moved some heavy elements' by next to nothing, and Bi's in Bi₂Se₃ by over half.", "The gradients are those of the magnetic state, whose order, uneven filling of the orbitals or slight distortion can give a site a gradient or an asymmetry that the structure's symmetry forbids.", "The remaining notes are on the crystal's structure and ground state.", "r²SCAN can give a metal moments that are too large, or that the real one lacks, and can choose the wrong order."], "structure": {"cell": {"a": 3.921, "b": 7.268, "c": 11.708}, "sites": [["Ni", "2a", 0, 0, 0], ["Ni", "4i", 0, 0, 0.3298], ["Ni", "4j", 0.5, 0, 0.1695], ["Pt", "4h", 0, 0.2689, 0.5], ["Pt", "8l", 0, 0.2457, 0.1697], ["Sb", "2d", 0.5, 0, 0.5]], "relaxed_in": "r²SCAN", "starting_structure": "a calculated one from the Alexandria database"}, "values": {"sites": {"Sb": {"isomer_shift_mm_per_s": 2.14, "quadrupole_coupling_mm_per_s": -1.7, "Vzz_1e21_V_per_m2": 3.87, "asymmetry": 0.08, "Vzz_axis": "along a", "contact_hyperfine_field_T": null}}}, "ground_state": {"method": "r²SCAN", "program": "dft", "energy_above_hull_meV_per_atom": 41, "magnetic_order": "ferromagnetic"}, "notes_on_the_results": {"notes": ["At Sb the calculation gives a contact hyperfine field of +20.3 T, counted as positive along the crystal's net spin moment.", "By Löwdin's projections, Sb's valence shell holds 1.61 s and 3.37 p electrons, of which the p orbital along the axis of Vzz holds 1.12 electrons, and the two across it 1.12 each on average. These counts move charge from anions to cations, so they compare only between sites with like neighbours, and to about 0.03 electron. In our tests an imbalance of under 0.2 electron followed the gradient poorly. In a few test crystals an s electron was worth about −19 mm/s of shift, and a p electron +1."]}, "run_times": {"this_property": ["r²SCAN single point with electric field gradients, 2 runs (12 atoms, spin-polarised): 1.8 min (540 k-points) and 3.5 min (1,152 k-points) on 16 vCPUs (Intel Xeon).", "r²SCAN single point (12 atoms, 640 k-points, spin-polarised): 67 s on 16 vCPUs (AMD EPYC).", "Together these used 1.7 vCPU-hours."]}}